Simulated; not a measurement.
{"formula": "MoS2", "space_group": "P6_3/mmc", "property": "point defect", "of": {"defect": "N on S's site"}, "method": {"name": "r²SCAN+rVV10 supercell at one k-point, searched from several starting structures in PBEsol, corrected for its size, and set against HSE06's band edges, with the energies of the states that are stable or nearly so from a larger supercell of 114 atoms", "program": "VASP 6.6.1, with our DFT code for the band edges and the permittivity, and pydefect 0.10.1 for the correction", "known_error": "Twenty-four acceptors' levels were 0.26 eV from measured ones on average, and mostly too deep; formation energies were 0.5 eV off for Schottky and Frenkel pairs, nearly all in halides, and a like calculation of neutral oxygen vacancies was 0.8 eV off; those tests had no larger supercell, with which 21 acceptors' error fell from 0.22 to 0.16 eV."}, "notes": ["Charges from +1 to −1 were calculated, in a supercell of 54 atoms whose images lie 9.5 Å apart. There, at one mean-value k-point, away from Γ, VASP relaxed eleven defect structures with PBEsol, and then, with r²SCAN+rVV10, the best at each charge that the defect held. A relaxation stops, often at its first step in the second functional, once it is predicted to gain under 4 meV more in the first or 8 meV in the second, and that gain is counted. One that runs out of steps may have up to 50 meV left. The size correction (after Kumagai and Oba) uses a static permittivity of 5.6 to 14.8 by axis.", "N₂ is taken as no richer than at 1000 K and 1 bar, and all else is at 0 K."], "caution": "Some of these results are doubtful; see the notes after them.", "structure": {"cell": {"a": 3.176, "c": 12.514}, "sites": [["Mo", "2b", 0, 0, 0.25], ["S", "4f", "1/3", "2/3", 0.1258]], "relaxed_in": "r²SCAN+rVV10", "starting_structure": "a calculated one from the Materials Project"}, "values": {"host_band_gap_eV": 1.44, "stable_charges": [0, -1], "transition_levels": [{"charges": "0/-1", "above_valence_band_eV": 0.15, "below_conduction_band_eV": 1.29, "kind": "probably a shallow acceptor"}], "formation_energy_with_fermi_level_at_valence_band_top_eV": {"0": 1.65, "-1": 1.8}, "formation_energy_with_fermi_level_in_mid_gap_eV": 1.08, "growth_for_these_energies": {"favours_the_defect": "most", "chemical_potentials_from_elements_at_0_K_eV": {"N": -1.03, "S": -1.37}, "in_equilibrium_with": ["N₂ gas at 1000 K and 1 bar", "solid Mo₅N₆ (structure by analogy)"]}, "unpaired_electrons": {"0": 1, "-1": 0}}, "ground_state": {"method": "r²SCAN+rVV10", "program": "our DFT code", "energy_above_hull_meV_per_atom": 5, "magnetic_order": "none"}, "notes_on_the_results": {"notes": ["The perfect crystal gains by a distortion that a defect or a carrier set off in another calculation, so it is probably unstable at 0 K, and these numbers are for the undistorted form.", "Aligned by the mean electrostatic potential, HSE06's valence-band top lies 0.28 eV below r²SCAN+rVV10's, and its conduction-band bottom 0.11 eV above r²SCAN+rVV10's, whose gap is 1.05 eV with the supercell's settings. Unless it is said below, a deep level stays put while those edges move, so its depth changes by that edge's shift.", "With r²SCAN+rVV10, VASP also relaxed the states that are stable or nearly so in a larger supercell, of 114 atoms whose images lie 13.8 Å apart, and corrected them likewise. That changed their energies by +0.07 eV at +1, +0.03 eV at 0 and −0.08 eV at −1. The results include those changes, while the structures, the relaxation that follows a capture and any other state's energy are the first cell's. Counting from the valence-band top, the first cell alone gave (0/−1) at 0.27 eV. A still larger cell might move (0/−1) by up to as much again, either way.", "At a charge of 0 the hole has a wide orbital made of the band's own states, so that hole's energy is counted from the valence-band top, and moves with it from r²SCAN to HSE06.", "At a charge of −1, it has 3 Mo at 2.02 Å, where S had 3 Mo at 2.40 Å, and lies 0.5 Å off the site. At a charge of 0, with one unpaired electron and 58% of the atoms' spin on three Mo and one N, it has 3 Mo at 2.01 Å, where S had 3 Mo at 2.40 Å, and lies 0.5 Å off the site.", "The following capture's numbers are only for information, and aren't settled, since a carrier has a wide orbital, which so small a cell confines. At a charge of 0 the defect can capture an electron from the conduction-band bottom, which frees 1.29 eV. The atoms then move, by 0.5 amu^½ Å in mass-weighted distance, and give 0.03 eV to phonons, so the emission peaks at 1.26 eV. They relax too little within the cell for the phonons' energy to be told from noise, but by a classical estimate the band is 0.10 eV wide at half its height at 300 K. As it came, that energy is 54 meV, for a Huang–Rhys factor of 0.6, which is only for information. The two states' parabolas cross 12.4 eV up, which is the classical barrier to capture without light. Any error in HSE06's gap passes into these energies.", "These further numbers aren't settled. At a charge of 0 the search for a trapped hole found one that is bound by 0.46 eV, but only 13% of it lies on its leading atom. The distortion that traps the hole costs 0.06 eV, so that its light would peak at 0.92 eV.", "With the Fermi level at the valence-band top, the formation energy is 1.84 eV at a charge of +1. By these runs that charge is never stable, and in a larger cell the defect may not keep it.", "The level (0/−1) is probably shallow, since nearly all of its depth is the correction for the cell's size. Only the nearest neighbours are listed, so longer bonds may be left out.", "The remaining notes are on the crystal's structure and ground state.", "The crystal lies 5 meV per atom above another structure of this formula, a measured one (COD 1531960) in space group P6_3/mmc too but with its atoms arranged differently.", "At its size, the gap in r²SCAN+rVV10 is typically 20 to 40% too narrow, by our tests, and can be under half the real one."]}, "run_times": {"this_property": ["Our DFT code, r²SCAN single point, 2 runs (6 atoms): 3 s (98 k-points) and 3 s (432 k-points) on 4 vCPUs.", "Our DFT code, r²SCAN single point with band energies, 4 runs (6 atoms): from 3 s (98 k-points, bands at 6 k-points) to 6 s (243 k-points, bands at 4 k-points) on 4 vCPUs, summing to 18 s.", "Our DFT code, HSE06 single point with band energies (6 atoms, 243 k-points, bands at 3 k-points): 27 s on 16 vCPUs (AMD EPYC).", "Our DFT code, r²SCAN DFPT Γ-point phonons, permittivity and Born charges with their ground state (6 atoms, 243 k-points, 243-point k-mesh for the density and further k-points of its own for the field's response): 13 s on 16 vCPUs (AMD EPYC).", "pydefect, finite-size charge corrections, 19 runs: 2 to 4 s each on 4 vCPUs (Intel Xeon), summing to 59 s.", "Its runs, timed or not, include those on the perfect crystal, and any on an element, but not those behind its hull of competing phases."]}}